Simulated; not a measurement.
{"formula": "Ti5Sn2N3", "space_group": "R-3m", "property": "electric field gradients and quadrupole couplings", "method": {"name": "r²SCAN", "program": "dft", "known_error": "In our tests on 74 crystals, 83 quadrupole couplings of various elements lay typically 10% from the measured ones, and within 25% four times in five, though small ones can be far off."}, "notes": ["The gradients are for atoms at rest. Vzz is the tensor's principal value of largest size. A coupling is the size of eQVzz/h, for the isotope's tabulated quadrupole moment Q (Stone, IAEA, INDC(NDS)-0833, 2021). A site's number counts its element's sites in the structure's order.", "Spin–orbit coupling is left out, which can move the gradients at and beside Sn. In our tests it moved some heavy elements' by next to nothing, and Bi's in Bi₂Se₃ by over half."], "caution": "Some of these results are doubtful; see the notes after them.", "structure": {"cell": {"a": 3.086, "c": 48.367}, "sites": [["Ti", "3a", 0, 0, 0], ["Ti", "6c", 0, 0, 0.1898], ["Ti", "6c", 0, 0, 0.2856], ["Sn", "6c", 0, 0, 0.0956], ["N", "3b", 0, 0, 0.5], ["N", "6c", 0, 0, 0.3586]], "relaxed_in": "r²SCAN", "starting_structure": "a calculated one, made by putting other elements into a structure from the Materials Project or the Crystallography Open Database and relaxing it with the learned potential PET-OMat"}, "values": {"sites": {"Ti1": {"Vzz_1e21_V_per_m2": -0.02}, "Ti2": {"Vzz_1e21_V_per_m2": 1.09, "asymmetry": 0.0, "isotope": "49Ti", "quadrupole_coupling_size_MHz": 6.52, "highest_NQR_line_MHz": 1.4}, "Ti3": {"Vzz_1e21_V_per_m2": 1.64, "asymmetry": 0.0, "isotope": "49Ti", "quadrupole_coupling_size_MHz": 9.8, "highest_NQR_line_MHz": 2.1}, "Sn": {"Vzz_1e21_V_per_m2": -26.8, "asymmetry": 0.0}, "N1": {"Vzz_1e21_V_per_m2": 0.1, "asymmetry": 0.0, "Vzz_axis": "along c", "isotope": "14N", "quadrupole_coupling_size_MHz": 0.049, "highest_NQR_line_MHz": 0.037}, "N2": {"Vzz_1e21_V_per_m2": -0.13, "asymmetry": 0.0, "Vzz_axis": "along c", "isotope": "14N", "quadrupole_coupling_size_MHz": 0.063, "highest_NQR_line_MHz": 0.048}}}, "ground_state": {"method": "r²SCAN", "program": "dft", "energy_above_hull_meV_per_atom": 26, "magnetic_order": "none"}, "notes_on_the_results": {"notes": ["At N1, a coarser mesh of k-points changes the gradient by 10%.", "At N2, a coarser mesh of k-points changes the gradient by 7%.", "By Löwdin's projections, N1's p orbital along the axis of Vzz holds 1.42 electrons, and the two across it 1.41 each on average; N2's p orbital along the axis of Vzz holds 1.43 electrons, and the two across it 1.42 each on average. These counts move charge from anions to cations, so they compare only between sites with like neighbours, and to about 0.03 electron. In our tests an imbalance of under 0.2 electron followed the gradient poorly.", "At Ti1, Ti2, Ti3 and Sn, a coarser mesh of k-points may change the gradient by up to a quarter, or by 0.04 × 10²¹ V/m² where it is small.", "At Ti1 the asymmetry comes out as 0.00, and 49Ti's coupling and highest NQR line as 0.118 and 0.025 MHz. Only Vzz is given as a value, and it shows only that the gradient is near zero, since in a metal so small a one may be mostly the k-mesh's noise."]}, "run_times": {"this_property": ["r²SCAN single point with electric field gradients, 2 runs (10 atoms): 10 s (1,728 k-points) and 18 s (3,136 k-points) on 16 vCPUs (AMD EPYC).", "r²SCAN single point (10 atoms, 676 k-points): 22 s on 4 vCPUs (AMD EPYC).", "Together these used 8.9 vCPU-minutes."]}}